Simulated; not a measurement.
{"formula": "CuGa2AsSe2", "space_group": "Cmc2_1", "property": "band gap under pressure", "method": {"name": "r²SCAN, from cells of slightly less and more volume with the shape and atoms relaxed, at 0 K", "program": "dft", "known_error": "In our tests of r²SCAN on nine mostly stiff crystals without moments, the gap's dE/d ln V was on average 1.0 eV from the measured one and its dE/dP 7 meV per GPa, though a soft crystal's error per GPa can be many times that."}, "notes": ["The remaining notes are on the crystal's structure and ground state.", "r²SCAN puts Cu's and Ag's filled d levels too high, so such a compound's gap is typically 0.6 to 1.1 eV too narrow, and can close."], "values": {"gap_slope_with_pressure_meV_per_GPa": 57.2, "gap_slope_with_log_volume_eV": -3.64, "least_direct_gap_slope_with_log_volume_eV": -2.31, "hydrostatic_bulk_modulus_GPa": 63.6}, "structure": {"cell": {"a": 11.905, "b": 6.869, "c": 6.599}, "sites": [["Cu", "4a", 0, 0.1682, 0], ["Ga", "8b", 0.1553, 0.3238, 0.4846], ["As", "4a", 0, 0.1472, 0.3544], ["Se", "8b", 0.1669, 0.3335, 0.8659]], "relaxed_in": "r²SCAN", "starting_structure": "a calculated one from the Alexandria database"}, "ground_state": {"method": "r²SCAN", "program": "dft", "energy_above_hull_meV_per_atom": 99, "band_gap_eV": 0.38, "magnetic_order": "none"}, "notes_on_the_results": {"notes": ["With 1% less and more volume (steps of 0.01 in ln V), and the shape and atoms relaxed, the pressure changes by +0.65 and −0.62 GPa, which is a bulk modulus of 63.6 GPa. Each 1% of volume changes a by 0.34%, b by 0.34% and c by 0.32%.", "The r²SCAN gap changes by +37 meV when squeezed and by −35 meV when stretched, so dE/d ln V is −3.64 eV and dE/dP is 57.2 meV per GPa.", "The least direct gap changes by +25 meV when squeezed and by −22 meV when stretched, so its dE/d ln V is −2.31 eV and its dE/dP is 36.2 meV per GPa."]}, "run_times": {"this_property": ["r²SCAN relaxation in a fixed cell, 6 runs (12 atoms, 144 k-points): from 12 s (1 step) to 30 s (4 steps) on 16 vCPUs (AMD EPYC), summing to 2.1 min.", "r²SCAN single point with band energies, 3 runs (12 atoms, 96 k-points, bands at 39 k-points): 28 to 32 s each on 4 vCPUs (AMD EPYC), summing to 92 s.", "Together these used 39 vCPU-minutes."]}}